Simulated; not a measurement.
{"material": "amorphous SiO₂/largely crystalline HfO₂ with an oxide layer of 75% Nb and 25% Sc", "family": "dipole layers between amorphous silica and largely crystalline hafnia", "design": {"dopant": "Sc", "codopant": "Nb", "share": 75}, "added_cations_1e14_per_cm2": {"Nb": 5.44, "Sc": 1.81}, "method": "Learned potentials made this structure. NEP89 quenched the two films, and PET-MAD relaxed them, and then, with every mass set to 25 u, melted the middle of the stack at 5000 K, held it at 3200 K for 4.5 ps, cooled it to 1400 K in 9 ps and then to 100 K, and relaxed it. r²SCAN at 500 eV (PAW, Γ point, dipole correction) then relaxed it for up to 12 steps, towards 0.12 eV/Å. Atoms tagged 0 stayed where the potentials put them, and those tagged 2 moved as one body. The undoped stacks' and crystalline oxides' values were calculated beforehand in the DFT code, with the same PAW files. A threshold shift is the vacuum step of a blank, which is the same stack with a layer of HfO₂, less this stack's.", "check_against_measurements": "This method missed its check: for six elements, differences between mean shifts were 0.32 V off, where 0.25 was allowed and predicting no change gives 0.44. That supports a large change's direction, and not its size. The other quantities are unchecked. No measured shift was compared for Nb. Measured with Sc alone, in other stacks: −0.05 V for a whole film of its oxide, with fixed charge taken out (Adachi et al., ECS Transactions 11(4), 157, 2007).", "limits": "There is no silicon channel, gate metal or fixed charge, and the layer was put at the interface by hand. The potentials have no explicit long-range electrostatics. PET-MAD's energies favour large dipoles more than r²SCAN's do, so it probably exaggerates differences between layers. The slab's free faces can set its gap. The melt's height is fixed by an assumed volume for each oxide, which the added thickness mostly repeats.", "note": "This is one small glass. Its step scatters from glass to glass by 0.6 to 1.2 V, depending on the layer, so only the mean of many is a prediction. A state's shares are as the DFT code divides it among the atoms, and another division would give other shares.", "zero_of_the_shifts": "The blank only adds HfO₂ to HfO₂, which should shift nothing, yet its vacuum step lies 0.26 ± 0.05 V from that of the stack with no layer, for an unknown cause. So the zero of these shifts is unsure by about that much, and those from the blank were mostly more negative than the measured ones. This layer's mean shift is negative from the blank and positive from the stack with no layer, so the calculation doesn't show which way it moves a threshold.", "threshold_shift_of_all_cells_V": {"mean": -0.205, "standard_error": 0.066, "cells": 126, "mean_from_the_stack_with_no_layer": 0.056}, "r2SCAN": {"vacuum_step_hafnia_less_silica_eV": -1.65, "slab_gap_eV": 3.126, "highest_filled_state_shares": {"Si": 0.0, "O": 0.94, "Hf": 0.06, "Nb": 0.0, "Sc": 0.0}, "lowest_empty_state_shares": {"Si": 0.0, "O": 0.3, "Hf": 0.04, "Nb": 0.65, "Sc": 0.01}, "threshold_shift_V": -0.202, "largest_force_left_eV_per_angstrom": 0.091, "dopants": {"Nb": {"effective_coordination_number": 4.46, "oxygen_bond_angstrom": 1.903, "share_of_its_oxygens_on_Si": 0.48, "share_of_its_oxygens_on_Hf": 0.44}, "Sc": {"effective_coordination_number": 4.26, "oxygen_bond_angstrom": 2.075, "share_of_its_oxygens_on_Si": 0.8, "share_of_its_oxygens_on_Hf": 0.1}}, "Si_O_Si_bridges": 38, "oxygens_on_one_Si": 21, "O_O_bonds": 0}, "structure_from_the_learned_potentials": {"cell_angstrom": [10.5, 10.5, 30.0], "elements": "Si Si Si O O O O O Si O O O O O O O O O Si O Si O O O Si O O O O O Si O Si O O Si Si O Si Si Si O O O Si O O O Si O O Si O Si Si O O O O O O O O Si O O O Si Si O Si Si Hf O O Hf Hf O Hf O O O O O O Hf O Hf O Hf Hf O O Hf Hf O O O O Hf O O Hf O O O O Hf Hf Hf O Hf O O O O O Hf O O O O O Hf O Hf Hf O Hf O O O Hf O Hf O O O O O Hf O O O O O O Nb O O Nb Sc Sc Nb O O O Nb O O O O O O O Nb O Nb O O", "tags": "10100011001001011011010010101011010110001111011001101101000110010101100012212221222112122222121212221112112111221111212111212122111122222121112111111111111111111111111111", "positions_angstrom": [[4.616, 8.573, 11.246], [5.356, 6.507, 6.108], [5.549, 1.594, 9.462], [4.18, 5.397, 5.947], [1.628, 4.806, 5.876], [1.114, 8.47, 8.042], [8.0, 3.324, 11.617], [2.728, 2.889, 12.414], [8.049, 5.33, 6.32], [6.78, 2.412, 8.773], [9.839, 3.048, 9.595], [6.089, 2.103, 6.256], [2.906, 4.525, 8.172], [1.557, 0.884, 14.827], [0.042, 10.028, 6.244], [10.488, 4.136, 11.873], [4.363, 7.162, 11.992], [6.75, 5.894, 5.515], [2.788, 5.588, 9.409], [5.29, 9.639, 12.251], [1.043, 8.726, 6.45], [5.518, 8.142, 9.979], [2.514, 9.02, 5.891], [9.442, 9.755, 8.576], [0.577, 2.01, 9.668], [4.476, 9.098, 7.794], [4.654, 2.347, 10.595], [7.927, 3.803, 6.829], [0.369, 1.294, 11.117], [8.487, 1.21, 7.025], [3.251, 3.12, 10.839], [3.215, 9.181, 10.731], [0.017, 8.71, 9.2], [1.869, 5.323, 13.469], [3.513, 2.834, 6.235], [1.264, 1.897, 16.177], [9.275, 3.93, 10.806], [0.571, 7.324, 5.79], [4.574, 1.642, 6.608], [4.758, 7.742, 8.628], [7.866, 2.468, 12.962], [6.891, 1.224, 12.729], [6.319, 0.394, 10.261], [6.195, 0.874, 16.891], [0.358, 5.767, 6.229], [2.091, 2.609, 9.824], [0.643, 9.318, 10.528], [5.62, 6.753, 7.691], [9.351, 6.058, 8.755], [1.411, 5.927, 10.223], [8.749, 5.2, 9.979], [4.083, 9.208, 6.214], [3.574, 4.707, 10.575], [10.444, 8.099, 15.813], [9.804, 0.37, 7.448], [9.672, 7.415, 9.541], [4.896, 7.964, 5.489], [0.142, 5.61, 7.85], [4.504, 1.344, 8.212], [3.578, 7.943, 14.322], [1.639, 7.743, 12.355], [0.369, 1.413, 8.152], [4.37, 0.25, 5.79], [4.626, 6.995, 13.561], [9.456, 5.36, 5.494], [1.931, 10.228, 12.763], [3.315, 7.041, 8.795], [1.827, 9.116, 11.56], [6.688, 10.391, 11.788], [8.207, 6.273, 7.641], [3.06, 4.377, 6.548], [7.349, 2.369, 7.237], [9.86, 7.395, 18.945], [9.83, 5.151, 24.454], [6.333, 7.958, 24.51], [7.919, 10.203, 20.393], [1.083, 9.109, 24.079], [9.832, 10.401, 24.456], [8.081, 3.859, 24.084], [9.493, 9.004, 20.186], [1.082, 7.639, 22.688], [1.08, 5.115, 22.497], [2.83, 5.152, 24.45], [0.996, 0.659, 18.969], [2.684, 1.495, 17.022], [2.832, 1.276, 22.98], [4.5, 1.433, 18.857], [8.084, 9.108, 24.083], [6.329, 2.709, 24.511], [6.331, 1.272, 22.985], [1.081, 3.859, 24.078], [8.079, 2.388, 22.697], [6.022, 4.293, 19.182], [2.832, 6.526, 22.98], [7.696, 5.195, 20.207], [4.59, 10.365, 22.498], [6.054, 9.172, 20.154], [2.833, 7.962, 24.506], [4.587, 5.116, 22.499], [4.582, 3.859, 24.081], [6.246, 6.48, 20.909], [2.918, 6.355, 20.872], [1.158, 9.748, 20.378], [8.082, 7.638, 22.694], [5.095, 3.148, 17.211], [8.25, 6.141, 14.718], [8.081, 5.112, 22.5], [3.174, 3.975, 14.217], [1.078, 4.953, 16.59], [2.466, 2.219, 19.04], [4.584, 7.64, 22.692], [9.829, 1.273, 22.983], [3.119, 4.204, 18.982], [9.302, 2.056, 13.656], [3.334, 9.127, 20.277], [8.371, 3.345, 19.632], [8.081, 10.363, 22.501], [6.576, 2.334, 18.62], [6.331, 5.149, 24.457], [1.187, 8.007, 19.558], [9.753, 4.251, 15.856], [4.547, 6.662, 18.496], [1.08, 10.365, 22.496], [9.871, 2.071, 19.206], [9.835, 7.961, 24.506], [4.632, 0.169, 20.413], [4.585, 9.109, 24.081], [1.079, 2.388, 22.689], [1.273, 5.244, 20.307], [9.61, 8.657, 14.567], [6.406, 1.248, 20.767], [9.906, 6.039, 20.77], [6.333, 6.523, 22.984], [4.582, 2.39, 22.691], [9.831, 6.524, 22.982], [6.332, 10.399, 24.459], [2.833, 10.402, 24.449], [1.507, 3.242, 15.176], [2.83, 2.712, 24.504], [8.138, 6.381, 18.808], [4.57, 7.461, 20.282], [2.802, 1.152, 20.827], [9.832, 2.711, 24.508], [9.721, 1.019, 20.889], [0.913, 3.266, 20.104], [6.224, 7.198, 13.887], [7.758, 2.932, 17.056], [4.533, 4.895, 17.855], [6.03, 5.489, 16.432], [4.454, 2.491, 14.755], [2.536, 9.587, 14.604], [8.362, 7.866, 13.329], [0.893, 1.723, 12.908], [6.676, 5.369, 14.77], [9.719, 8.311, 17.22], [9.653, 6.669, 12.392], [7.312, 3.433, 14.231], [4.6, 1.45, 16.306], [0.624, 5.665, 18.402], [4.005, 10.29, 15.422], [4.668, 5.363, 13.896], [0.917, 2.934, 17.604], [7.849, 9.331, 12.049], [3.162, 4.912, 16.31], [10.111, 1.462, 16.266], [0.809, 5.989, 12.092], [8.177, 0.874, 18.797], [8.863, 2.744, 15.64], [0.532, 6.59, 15.709], [1.398, 8.945, 15.87]]}, "structure_after_r2SCAN": {"cell_angstrom": [10.5, 10.5, 30.0], "elements": "Si Si Si O O O O O Si O O O O O O O O O Si O Si O O O Si O O O O O Si O Si O O Si Si O Si Si Si O O O Si O O O Si O O Si O Si Si O O O O O O O O Si O O O Si Si O Si Si Hf O O Hf Hf O Hf O O O O O O Hf O Hf O Hf Hf O O Hf Hf O O O O Hf O O Hf O O O O Hf Hf Hf O Hf O O O O O Hf O O O O O Hf O Hf Hf O Hf O O O Hf O Hf O O O O O Hf O O O O O O Nb O O Nb Sc Sc Nb O O O Nb O O O O O O O Nb O Nb O O", "tags": "10100011001001011011010010101011010110001111011001101101000110010101100012212221222112122222121212221112112111221111212111212122111122222121112111111111111111111111111111", "positions_angstrom": [[4.65, 8.589, 11.228], [5.356, 6.507, 6.108], [5.549, 1.601, 9.461], [4.18, 5.397, 5.947], [1.628, 4.806, 5.876], [1.114, 8.47, 8.042], [8.021, 3.299, 11.574], [2.733, 2.897, 12.4], [8.049, 5.33, 6.32], [6.78, 2.412, 8.773], [9.875, 3.078, 9.57], [6.089, 2.103, 6.256], [2.906, 4.525, 8.172], [1.542, 0.894, 14.802], [0.042, 10.028, 6.244], [10.493, 4.144, 11.872], [4.398, 7.171, 11.962], [6.75, 5.894, 5.515], [2.783, 5.588, 9.406], [5.312, 9.642, 12.257], [1.043, 8.726, 6.45], [5.545, 8.158, 9.96], [2.514, 9.02, 5.891], [9.442, 9.755, 8.576], [0.591, 2.02, 9.654], [4.476, 9.098, 7.794], [4.661, 2.36, 10.592], [7.927, 3.803, 6.829], [0.366, 1.318, 11.106], [8.487, 1.21, 7.025], [3.255, 3.126, 10.831], [3.251, 9.205, 10.716], [0.017, 8.71, 9.2], [1.896, 5.352, 13.452], [3.513, 2.834, 6.235], [1.279, 1.936, 16.133], [9.296, 3.933, 10.79], [0.571, 7.324, 5.79], [4.574, 1.642, 6.608], [4.758, 7.742, 8.628], [7.85, 2.517, 12.956], [6.843, 1.285, 12.758], [6.317, 0.414, 10.283], [6.199, 0.9, 16.87], [0.358, 5.767, 6.229], [2.108, 2.601, 9.809], [0.669, 9.348, 10.502], [5.62, 6.753, 7.691], [9.351, 6.058, 8.755], [1.404, 5.92, 10.215], [8.753, 5.206, 9.984], [4.083, 9.208, 6.214], [3.569, 4.714, 10.575], [10.542, 8.161, 15.79], [9.804, 0.37, 7.448], [9.68, 7.413, 9.55], [4.896, 7.964, 5.489], [0.142, 5.61, 7.85], [4.504, 1.344, 8.212], [3.594, 7.984, 14.275], [1.649, 7.757, 12.303], [0.369, 1.413, 8.152], [4.37, 0.25, 5.79], [4.656, 7.034, 13.534], [9.456, 5.36, 5.494], [1.964, 10.252, 12.732], [3.315, 7.041, 8.795], [1.856, 9.138, 11.532], [6.688, 10.44, 11.817], [8.207, 6.273, 7.641], [3.06, 4.377, 6.548], [7.349, 2.369, 7.237], [9.841, 7.434, 18.877], [9.797, 5.168, 24.402], [6.3, 7.974, 24.457], [7.888, 10.237, 20.339], [1.05, 9.126, 24.026], [9.799, 10.417, 24.403], [8.048, 3.875, 24.031], [9.455, 9.039, 20.118], [1.049, 7.656, 22.636], [1.047, 5.131, 22.444], [2.798, 5.168, 24.398], [0.98, 0.699, 18.919], [2.691, 1.532, 16.979], [2.799, 1.292, 22.928], [4.488, 1.471, 18.802], [8.051, 9.124, 24.031], [6.296, 2.725, 24.458], [6.298, 1.288, 22.933], [1.048, 3.876, 24.026], [8.046, 2.404, 22.644], [6.007, 4.341, 19.143], [2.8, 6.542, 22.928], [7.697, 5.247, 20.159], [4.557, 10.381, 22.445], [6.027, 9.218, 20.096], [2.8, 7.978, 24.453], [4.554, 5.132, 22.446], [4.549, 3.875, 24.028], [6.219, 6.513, 20.855], [2.894, 6.379, 20.82], [1.136, 9.782, 20.324], [8.049, 7.655, 22.642], [5.106, 3.19, 17.168], [8.26, 6.304, 14.841], [8.048, 5.128, 22.448], [3.212, 4.011, 14.195], [1.092, 4.992, 16.552], [2.454, 2.262, 18.987], [4.551, 7.656, 22.64], [9.796, 1.289, 22.93], [3.121, 4.237, 18.94], [9.276, 2.06, 13.65], [3.305, 9.168, 20.247], [8.361, 3.396, 19.58], [8.048, 10.379, 22.448], [6.575, 2.387, 18.576], [6.298, 5.166, 24.405], [1.162, 8.041, 19.521], [9.781, 4.291, 15.79], [4.498, 6.717, 18.45], [1.047, 10.381, 22.444], [9.853, 2.096, 19.146], [9.802, 7.977, 24.454], [4.607, 0.205, 20.358], [4.552, 9.126, 24.028], [1.046, 2.404, 22.637], [1.242, 5.269, 20.258], [9.79, 8.741, 14.502], [6.38, 1.28, 20.722], [9.867, 6.067, 20.714], [6.3, 6.539, 22.932], [4.549, 2.406, 22.638], [9.798, 6.54, 22.93], [6.299, 10.416, 24.407], [2.8, 10.418, 24.396], [1.533, 3.264, 15.122], [2.797, 2.728, 24.452], [8.116, 6.43, 18.748], [4.537, 7.495, 20.242], [2.782, 1.192, 20.775], [9.799, 2.727, 24.455], [9.692, 1.054, 20.832], [0.889, 3.303, 20.047], [6.251, 7.263, 13.865], [7.762, 2.975, 17.01], [4.538, 4.947, 17.82], [6.016, 5.554, 16.438], [4.482, 2.536, 14.723], [2.564, 9.632, 14.583], [8.436, 7.954, 13.357], [0.898, 1.746, 12.888], [6.713, 5.478, 14.791], [9.746, 8.368, 17.158], [9.655, 6.673, 12.438], [7.346, 3.552, 14.184], [4.618, 1.492, 16.281], [0.606, 5.713, 18.356], [4.038, 10.349, 15.357], [4.704, 5.418, 13.911], [0.949, 2.995, 17.559], [7.884, 9.427, 12.103], [3.172, 4.94, 16.273], [10.129, 1.519, 16.267], [0.815, 6.004, 12.092], [8.155, 0.916, 18.748], [8.881, 2.784, 15.603], [0.602, 6.645, 15.673], [1.506, 8.977, 15.921]]}, "run_times": ["melt and quench of 2 cells with the learned potential PET-MAD, 64 runs (170 atoms): 2,147 to 6,907 s each on 4 vCPUs (AMD EPYC, Intel Xeon).", "r²SCAN relaxation, 126 runs (170 atoms): 148 to 974 s each on 16 vCPUs (AMD EPYC, Intel Xeon).", "HSE06 single point, 4 runs (170 atoms): 543 to 800 s each on 16 vCPUs (AMD EPYC, Intel Xeon)."]}